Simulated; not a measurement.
{"formula": "Hf2Fe2Co5", "space_group": "Fmmm", "property": "Bader charges", "method": {"name": "r²SCAN, with Bader's analysis of the density", "program": "our DFT code", "known_error": "In our tests on over 100 crystals, our DFT code's and VASP's mean charges of an element differed by 0.01 e in the median, and by about 0.3 e at most, in perchlorates, where our DFT code's match a calculation with all the electrons."}, "notes": ["Sites are numbered by element in the order of the structure's list, and are given only where an element's atoms differ by 0.05 e or more.", "A Bader charge is not an oxidation state: in a salt it's usually smaller, and in an alloy it also counts how the atoms share the space.", "Our own script averages the atoms' charges, and gives any maximum of the density on a bond between two like atoms of a non-metal or metalloid to those atoms.", "Electrons between the atoms, as in an electride, count as an atom's unless the density has a maximum there.", "The values leave out spin–orbit coupling.", "The remaining notes are on the crystal's structure and ground state.", "r²SCAN puts the magnetic metals Cr, Fe and Co too low in energy beside many of their compounds, so one that has been made can seem unstable, most of all where that element is among its competing phases.", "r²SCAN can give a metal moments that are too large, or that the real one lacks, and can choose the wrong order."], "values": {"mean_charges_e": {"Hf": 1.57, "Fe": -0.22, "Co": -0.54}, "charges_of_unlike_sites_e": {"Co1": -0.6, "Co2": -0.53}, "mean_basin_volumes_Å3": {"Hf": 13.2, "Fe": 12.2, "Co": 13.5}}, "structure": {"cell": {"a": 4.612, "b": 8.494, "c": 12.046}, "sites": [["Hf", "8i", 0, 0, 0.3627], ["Fe", "8e", 0.25, 0.25, 0], ["Co", "4a", 0, 0, 0], ["Co", "16m", 0, 0.168, 0.173]], "relaxed_in": "r²SCAN", "starting_structure": "a calculated one, made by putting other elements into a structure from the Materials Project or the Crystallography Open Database and relaxing it with the learned potential PET-OMat"}, "ground_state": {"method": "r²SCAN", "program": "our DFT code", "energy_above_hull_meV_per_atom": 93, "magnetic_order": "ferromagnetic"}, "notes_on_the_results": {"notes": ["The remaining notes are on the crystal's structure and ground state.", "The crystal's relaxation began in space group C2/m with 9 atoms in the primitive cell, and ended within 0.03 Å of the higher symmetry of space group Fmmm."]}, "run_times": {"this_property": ["Our DFT code, r²SCAN single point with Bader charges (9 atoms, 768 k-points, spin-polarised): 69 s on 16 vCPUs (AMD EPYC)."]}}